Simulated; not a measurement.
{"formula": "RbMgPuSe3", "space_group": "Cmcm", "property": "Bader charges", "method": {"name": "r²SCAN+rVV10, with Bader's analysis of the density", "program": "our DFT code", "known_error": "In our tests on over 100 crystals, our DFT code's and VASP's mean charges of an element differed by 0.01 e in the median, and by about 0.3 e at most, in perchlorates, where our DFT code's match a calculation with all the electrons."}, "notes": ["Sites are numbered by element in the order of the structure's list, and are given only where an element's atoms differ by 0.05 e or more.", "A Bader charge is not an oxidation state: in a salt it's usually smaller, and in an alloy it also counts how the atoms share the space.", "Our own script averages the atoms' charges, and gives any maximum of the density on a bond between two like atoms of a non-metal or metalloid to those atoms.", "The values leave out spin–orbit coupling.", "The remaining notes are on the crystal's structure and ground state.", "A partly filled 5f shell has several states in r²SCAN, and a calculation can end in one that is up to 0.1 eV per atom above the lowest, with another gap and another ranking of the magnetic orders.", "r²SCAN puts the filled 5f levels of plutonium too high and the empty ones too low, so the real gap may be much wider than r²SCAN's.", "With spin–orbit coupling a gap in r²SCAN+rVV10 is usually too narrow, so it needn't be nearer the real one than the gap without.", "r²SCAN+rVV10 can choose the wrong magnetic order, or give one to a crystal that really has none."], "caution": "The crystal's structure or ground state is in some doubt; see the notes after the results.", "structure": {"cell": {"a": 4.345, "b": 14.863, "c": 11.292}, "sites": [["Rb", "4c", 0, 0.2567, 0.25], ["Mg", "4c", 0, 0.5357, 0.25], ["Pu", "4a", 0, 0, 0], ["Se", "4c", 0, 0.9387, 0.25], ["Se", "8f", 0, 0.3751, 0.5594]], "relaxed_in": "r²SCAN+rVV10", "starting_structure": "a calculated one from the Alexandria database"}, "values": {"mean_charges_e": {"Rb": 0.82, "Mg": 1.63, "Pu": 1.72, "Se": -1.39}, "charges_of_unlike_sites_e": {"Se1": -1.46, "Se2": -1.36}, "mean_basin_volumes_Å3": {"Rb": 29.3, "Mg": 6.4, "Pu": 21.7, "Se": 41.6}}, "ground_state": {"method": "r²SCAN+rVV10", "program": "our DFT code", "energy_above_hull_meV_per_atom": 36, "magnetic_order": "antiferromagnetic"}, "notes_on_the_results": {"notes": ["The remaining notes are on the crystal's structure and ground state.", "The ground state's moments on plutonium are the spins alone, without the orbital moments that spin–orbit coupling brings. The real moments on plutonium, and their order, may be quite different, or they may vanish.", "The ground state's band edges weren't searched for again with spin–orbit coupling, so its gap with that may be too wide."]}, "run_times": {"this_property": ["Our DFT code, r²SCAN+rVV10 single point with Bader charges (24 atoms, 96 k-points, spin-polarised): 5.2 min on 16 vCPUs (Intel Xeon)."]}}